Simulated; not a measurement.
{"formula": "AgAlSiS4", "space_group": "I-4", "property": "spin–orbit splittings at the band edges", "method": {"name": "r²SCAN with spin–orbit coupling", "program": "dft", "known_error": "In our tests on 11 semiconductors with no atom heavier than tellurium, r²SCAN's split-off energies were typically 5% under the measured ones (in Carrier and Wei, arXiv:cond-mat/0403409), while its gaps are usually too narrow, and its spin splittings have had only one test against measurement (Sakano et al., arXiv:1205.3005)."}, "notes": ["The bands, and so the gap, were made self-consistent with spin–orbit coupling, with no atom moved.", "Coordinates of k are in the reciprocal axes of the conventional cell.", "The remaining notes are on the crystal's structure and ground state.", "r²SCAN puts Cu's and Ag's filled d levels too high, so such a compound's gap is typically 0.6 to 1.1 eV too narrow, and can close."], "structure": {"cell": {"a": 5.735, "c": 9.417}, "sites": [["Ag", "2a", 0, 0, 0], ["Al", "2b", 0, 0, 0.5], ["Si", "2c", 0, 0.5, 0.25], ["S", "8g", 0.2056, 0.2528, 0.364]], "relaxed_in": "r²SCAN", "starting_structure": "a calculated one from the Alexandria database"}, "values": {"r²SCAN_gap_without_the_coupling_eV": 3.35, "r²SCAN_gap_with_the_coupling_eV": 3.33, "valence_top_at": "near k = (0.05, 0.31, 1)", "conduction_bottom_at": "near k = (0, 0, 0.07)", "valence_spin_splitting_meV": 36, "conduction_spin_splitting_meV": 0}, "ground_state": {"method": "r²SCAN", "program": "dft", "energy_above_hull_meV_per_atom": 7, "magnetic_order": "none"}, "notes_on_the_results": {"notes": ["Without the coupling, neither edge is a threefold level that lies clear of the other bands, so no split-off energy is given.", "Spins at the valence edge: the band's two branches lie 36 meV apart. The edge is a valley away from the k-points at which time reversal makes them meet, so it has no Rashba coefficient. Of such points the band comes nearest to the edge at the zone-boundary point k = (0.5, 0, 0.5), 127 meV lower, near which its branches part by 2αk, with α of 0.08 eV Å along [2 −3 3] and next to nothing across it.", "Spins at the conduction edge: the band's two branches lie within 1 meV of each other. The edge lies 0.049 Å⁻¹ from Γ, where time reversal makes them meet, and 14 meV lower than the band there. That is more than the splitting, so the edge has been moved by something else, and no Rashba coefficient describes it."]}, "run_times": {"this_property": ["r²SCAN+SOC single point with band energies (7 atoms, 4×4×4 k-mesh, with a search for the band edges): 82 s on 16 vCPUs (Intel Xeon)."]}}